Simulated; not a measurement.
{"property": "capture of carriers at a defect's level", "host": "β-Si₃N₄", "formula": "Si3N4", "space_group": "P6_3/m", "defect": "P on a site of Si next to P on a site of Si", "symbol": "P_Si–P_Si", "level": "(+1/0)", "method": "Every value is calculated by DFT, and not measured, in our plane-wave PAW DFT code. Each is under its method's name: the screened hybrid HSE06; DD-r²SCAN, which is r²SCAN with a share of 1/ε∞ = 0.248 of unscreened exact exchange; the middle-range hybrid HISS; or plain r²SCAN, whose gap is too narrow. The cell has 168 sites, on r²SCAN's lattice, with one mean-value k-point and smooth cutoffs centred on 480 eV (HSE06 and HISS) and 510 eV (DD-r²SCAN and r²SCAN). Each charge's start came from a search of many sites, shapes and spins in r²SCAN and HSE06, on an earlier build. HSE06 relaxed those starts. To find two states that a downhill path joins, one charge's structure is then given the other charge and relaxed. Each method relaxed both states at those spins, and followed each along the line through the minima, with closed shells kept unpolarised. Lower electronic states were searched for at both minima's structures, and not at the other points. The points take a looser SCF tolerance than the default, which moved a test's energy by under 0.2 meV. Where the carrier leaves its orbital on the defect, the difference of the two curves is extended as a straight line. Levels have Kumagai and Oba's correction (Phys. Rev. B 89, 195205), and count from that method's own band edges. The ions beyond the cell are added, as a second vibration that a point charge displaces, to the relaxation energies, Huang–Rhys factors, light, barriers and cross-sections. Cross-sections follow Alkauskas, Yan and Van de Walle (Phys. Rev. B 90, 075202), on each method's anharmonic curves. All take HSE06's electron–phonon coupling with the bands within 26 meV of the edge, uncorrected for the cell's charge, and a point charge's Sommerfeld factor at HSE06's harmonic mean mass. That analysis is by our own code. There is no spin–orbit coupling, dispersion term, vibrational entropy or narrowing of the gap by vibrations.", "lab_check": {"result": "This kind missed most of the marks that were set before it was compared with measurements. Only its levels passed. The figures are HSE06's, mostly for Si, Ge and GaN, and no gate oxide or silicon nitride was checked.", "levels": "Passed in HSE06 and DD-r²SCAN, and missed in the other two. 55 of 57 were found, and missed by 0.13 eV on average (10% of the gap), and by up to 0.67. DD-r²SCAN's missed by 0.13, HISS's by 0.18 and r²SCAN's by 0.28. Differences within a host missed by 0.14 eV, which is 90% of their mean size, though those over 0.2 eV had the right sign in 93% of pairs. The only three in oxides (Ga₂O₃ and ZnO) were all about 0.4 eV too shallow (34 to 71% of their depth). HSE06's gaps of GaN and AlN are 8% too narrow, and the other hybrids' 5 to 16% too wide. Oxides' gaps may be further off.", "relaxation_energies": "Missed. 20 were too large by 0.17 eV on average (53% of the measured mean), as an offset and not a factor, and the other hybrids' were larger still. In GaN about 0.07 eV of that comes from how the measured ones are defined. Changes within a host were good to 28%, and those over 0.1 eV had the right sign in 96% of pairs. Ten phonon energies were 37% too low, largely as they leave out the ions beyond the cell.", "light": "Missed. All 16 energies were too low, by 0.45 eV on average (17%; DD-r²SCAN's missed by 12% and HISS's by 11%) and by up to 1.3 in ZnO, though changes over 0.2 eV within a host all had the right sign. Ten widths in GaN were within 11% on average, but their order was unreliable.", "cross_sections": "Missed badly. 30 of 44 got a value. The 16 that release under three times their relaxation energy were off by a median factor of 10, and by up to 10⁵. The other 14 were off by a median factor of about 6,000, and by up to 10¹⁰ or more, nearly all too low, as were all 7 at attractive centres.", "barriers": "Missed. The cross-sections' own had a value for only 11, which missed by 0.02 eV on average, or as much as their size. Of the 16 classical barriers on the curves, 8 were under 0.1 eV, and the rest were 0.12 to 2.3 eV. So a high barrier or a small cross-section here doesn't show that the real capture is slow."}, "known_error": "A random sample, of 69 levels of 25 defects, was repeated in HSE06 in a cell about twice as large, at one k-point. In gaps over 2 eV the levels moved by 0.3% of the gap on average, the relaxation energies by 1.5% of their mean and the barriers by 5% of theirs. In narrower gaps those were 1.3%, 7% and 27%, the last mostly in a few cases. Cross-sections typically moved under twofold, but at worst by over 10⁵ (in Ge). By the later, fuller set of those repeats, about one in nine distances between the minima, and one in seven Huang–Rhys factors, moved by 10% or more. Searching 26 crossings in all coordinates changed their barriers by about 20% of their mean, and lowered 5 by over 0.1 eV. In a small cell, VASP's HSE06 repeated 172 sums of the two relaxation energies to 0.3% of their mean in the wider gaps, and to 0.5% in the narrower. In one more it ended in another electronic state, and was 55% higher. A barrier that rests on an extended curve is rough. Searching 61 defects again, with three times the random moves, found a lower state at 7 of their 183 stable charges (4%).", "definitions": "Q is the mass-weighted distance along the straight line from the higher charge's minimum (x = 0) to the lower's (x = 1). A charge's relaxation energy is its energy at the other's structure above its own minimum. Its phonon energy is from the cell's curvature along Q about that minimum, and its Huang–Rhys factor counts the phonons in its relaxation. A barrier on the curves is the least classical energy at which the two states meet, with the carrier at its band's edge. Tunnelling or a crossing off the line can make a real activation energy far lower, and a repulsive centre's field adds to it. Marcus's is (released − λ)²/4λ, for the mean relaxation energy λ, where the two are within twofold. A capture is inverted if it releases more than the final charge's relaxation energy. Light's energies are vertical ones, between the level and that band's edge. They're given where they lie in the gap and both charges keep the carrier on the defect, and don't show that it glows. A width is at half height, for a Gaussian. It takes one vibration along the line for all those in the cell, and so is narrower than they would give wherever soft and stiff ones both take part. A cross-section is for direct capture by many phonons alone, into one final structure, and is the coefficient over √(3kT/m), with the density-of-states mass. It leaves out capture through excited or hydrogen-like states, other vibrations, Auger capture and light, so a real one can be far larger. The carrier is taken to be in its band, though many oxides trap holes by themselves. A host's atom between the sites, with an empty site beside it, has sometimes just swung aside by about 1 Å, with its bonds whole. A small v is a vacancy.", "notes_with_values_in_HSE06_unless_they_name_another_method": ["Some of these results are doubtful; see the notes after them."], "band_gap_eV": {"HSE06": 5.77, "DD-r²SCAN": 6.95, "HISS": 6.62, "r²SCAN": 4.99}, "level_above_valence_band_eV": {"HSE06": 3.0, "DD-r²SCAN": 3.66, "HISS": 3.52, "r²SCAN": 2.51}, "distance_between_the_minima_u½Å": {"HSE06": 2.65, "DD-r²SCAN": 2.46, "HISS": 2.42, "r²SCAN": 2.64}, "longest_move_of_an_atom_Å": {"HSE06": 0.54, "DD-r²SCAN": 0.5, "HISS": 0.49, "r²SCAN": 0.54}, "part_of_each_relaxation_energy_from_ions_beyond_the_cell_eV": 0.21, "states": [{"charge": 1, "net_spin_μB": 1, "structure_in_HSE06": "One P lies on a 4-fold site of Si, with 4 N at 1.57 to 1.67 Å. One P lies on a 4-fold site of Si, with 4 N at 1.67 to 2.09 Å. Those two atoms are 3.12 Å apart.", "relaxation_energy_eV": {"HSE06": 1.47, "DD-r²SCAN": 1.51, "HISS": 1.52, "r²SCAN": 1.43}, "phonon_energy_meV": {"HSE06": 41, "DD-r²SCAN": 44, "HISS": 45, "r²SCAN": 40}, "Huang_Rhys_factor": {"HSE06": 32.0, "DD-r²SCAN": 31.0, "HISS": 31.0, "r²SCAN": 32.0}}, {"charge": 0, "net_spin_μB": 0, "structure_in_HSE06": "One P lies on a 4-fold site of Si, with 4 N at 1.52 to 1.70 Å. One P lies on a 4-fold site of Si, with 3 N at 1.71 to 1.75 Å. Those two atoms are 3.18 Å apart.", "relaxation_energy_eV": {"HSE06": 1.44, "DD-r²SCAN": 1.47, "HISS": 1.51, "r²SCAN": 1.36}, "phonon_energy_meV": {"HSE06": 40, "DD-r²SCAN": 43, "HISS": 44, "r²SCAN": 40}, "Huang_Rhys_factor": {"HSE06": 32.0, "DD-r²SCAN": 31.0, "HISS": 32.0, "r²SCAN": 30.0}}], "electron_capture": {"reaction": "P_Si–P_Si(+1) + e⁻ → P_Si–P_Si(0)", "centre": "attractive", "energy_released_eV": {"HSE06": 2.77, "DD-r²SCAN": 3.3, "HISS": 3.11, "r²SCAN": 2.48}, "Marcus's_barrier_eV": {"HSE06": 0.3, "DD-r²SCAN": 0.55, "HISS": 0.42, "r²SCAN": 0.21}, "emitted_light_eV": {"HSE06": 1.33, "DD-r²SCAN": 1.83, "HISS": 1.59, "r²SCAN": 1.12}, "its_width_at_0_K_eV": {"HSE06": 0.58, "DD-r²SCAN": 0.61, "HISS": 0.64, "r²SCAN": 0.55}, "absorbed_light_that_frees_the_carrier_eV": {"HSE06": 4.23, "DD-r²SCAN": 4.8, "HISS": 4.63, "r²SCAN": 3.91}, "doubts_on_the_cross_section": "With the coupling at P_Si–P_Si(+1) instead, HSE06 gives 3.4e-17 cm². An attractive centre often captures much faster through its hydrogen-like states.", "direct_multiphonon_cross_section_at_300_K_cm²": {"HSE06": 3.5e-16, "DD-r²SCAN": 9.8e-19, "HISS": 4.3e-17, "r²SCAN": 2.6e-15}, "its_range_among_the_hybrids_in_decades": 2.6, "in_HSE06": {"coupling_eV_per_u½Å": 0.15, "coupling_taken_at": "P_Si–P_Si(0)", "Sommerfeld_factor_at_300_K": 14.0, "coefficient_at_300_K_cm³_per_s": 4.8e-09, "cross_section_cm²": {"150 K": 3.3e-16, "450 K": 5.5e-16}, "its_activation_energy_near_300_K_eV": 0.02}}, "hole_capture": {"reaction": "P_Si–P_Si(0) + h⁺ → P_Si–P_Si(+1)", "centre": "neutral", "energy_released_eV": {"HSE06": 3.0, "DD-r²SCAN": 3.66, "HISS": 3.52, "r²SCAN": 2.51}, "barrier_rests_on_an_extended_curve_in": "r²SCAN", "Marcus's_barrier_eV": {"HSE06": 0.41, "DD-r²SCAN": 0.79, "HISS": 0.66, "r²SCAN": 0.22}, "emitted_light_eV": {"HSE06": 1.53, "DD-r²SCAN": 2.15, "HISS": 2.0, "r²SCAN": 1.08}, "its_width_at_0_K_eV": {"HSE06": 0.61, "DD-r²SCAN": 0.64, "HISS": 0.65, "r²SCAN": 0.6}, "absorbed_light_that_frees_the_carrier_eV": {"HSE06": 4.44, "DD-r²SCAN": 5.12, "HISS": 5.03, "r²SCAN": 3.87}, "doubts_on_the_cross_section": "With the coupling at P_Si–P_Si(0) instead, HSE06 gives 1.4e-20 cm².", "direct_multiphonon_cross_section_at_300_K_cm²": {"HSE06": 2.1e-19, "DD-r²SCAN": 1.1e-22, "HISS": 1.3e-21, "r²SCAN": 2.3e-17}, "its_range_among_the_hybrids_in_decades": 3.3, "in_HSE06": {"coupling_eV_per_u½Å": 0.021, "coupling_taken_at": "P_Si–P_Si(+1)", "Sommerfeld_factor_at_300_K": 1.0, "coefficient_at_300_K_cm³_per_s": 2.4e-12, "cross_section_cm²": {"150 K": 8.6e-20, "450 K": 6.4e-19}, "its_activation_energy_near_300_K_eV": 0.06}}, "agreement_between_methods": {"the_level_lies": {"in the gap's upper half": "HSE06, DD-r²SCAN, HISS and r²SCAN"}, "the_lower_barrier_on_the_curves_is": {"the hole's": "HSE06, DD-r²SCAN and r²SCAN", "the electron's": "HISS"}, "the_electron's_capture_is": {"inverted": "HSE06, DD-r²SCAN, HISS and r²SCAN"}, "the_hole's_capture_is": {"inverted": "HSE06, DD-r²SCAN, HISS and r²SCAN"}, "range_of_λ_among_the_hybrids_as_percent_of_its_mean": 4}, "atoms_in_HSE06": {"orbital_that_takes_the_carrier": "By Löwdin's projections at x = 0.4 and one k-point, which can make like atoms differ, it has 49% on P2 (mostly p), 21% on N1 (mostly p) and 6% on N6 (mostly p), and 1% on the half of the atoms that is furthest from the defect.", "bonds_and_near_distances_that_change_most_Å_from_+1_to_0": ["N1–P2 2.086 → 2.533", "Si2–N1 1.724 → 1.645", "N5–P2 1.673 → 1.747", "N1–P1 1.574 → 1.515", "Si1–N7 1.780 → 1.730", "N7–P2 1.694 → 1.742"], "columns": "atom | place at x = 0, in Å from the defect's middle | move to x = 1, in Å | moments at x = 0 and 1, in μB | Bader charges likewise", "nearest_atoms": ["P1 | 0.00 0.03 -1.56 | 0.03 -0.08 -0.06 | 0.06 0.00 | 3.61 3.62", "P2 | 0.00 -0.03 1.56 | 0.04 0.04 0.00 | 0.39 0.00 | 2.70 2.14", "N1 | 0.85 -0.42 -0.31 | 0.08 -0.40 -0.36 | 0.20 0.00 | -2.09 -2.26", "N2 | 0.79 -0.39 -2.96 | 0.00 0.05 -0.12 | 0.02 0.00 | -2.32 -2.33", "N3 | -1.53 -0.62 -1.50 | 0.00 -0.02 -0.03 | 0.00 0.00 | -2.31 -2.32", "N4 | -0.22 1.68 -1.51 | 0.04 -0.04 0.03 | 0.00 0.00 | -2.32 -2.31", "N5 | -1.56 -0.63 1.48 | -0.02 0.01 0.07 | 0.03 0.00 | -2.30 -2.29", "N6 | 0.78 -0.39 3.01 | 0.00 0.02 0.04 | 0.10 0.00 | -2.30 -2.32", "N7 | -0.19 1.66 1.47 | -0.08 0.07 0.06 | 0.03 0.00 | -2.30 -2.30", "Si1 | -0.23 2.68 2.92 | -0.03 0.04 0.03 | 0.01 0.00 | 3.18 3.19", "Si2 | 2.40 -1.13 -0.08 | 0.04 -0.07 -0.05 | 0.02 0.00 | 3.19 3.20"]}, "curves_in_HSE06": {"columns": "x | Q in u½Å | the cell's energy in eV above its own minimum, of P_Si–P_Si(+1) | of P_Si–P_Si(0). Brackets mark a point that the curve leaves out, as one charge's electrons are changing their state there or before it, and a dash one that wasn't obtained.", "points": ["-1.15 | -3.05 | 2.636 | –", "-0.90 | -2.38 | 1.449 | (3.759)", "-0.63 | -1.67 | 0.642 | 2.796", "-0.32 | -0.85 | 0.151 | 1.960", "0.00 | 0.00 | 0.000 | 1.230", "0.20 | 0.53 | 0.054 | 0.823", "0.40 | 1.06 | 0.215 | 0.477", "0.60 | 1.59 | 0.476 | 0.215", "0.80 | 2.12 | 0.828 | 0.054", "1.00 | 2.65 | 1.261 | 0.000", "1.32 | 3.50 | 2.104 | 0.140", "1.66 | 4.41 | 3.186 | 0.605", "2.00 | 5.31 | (4.409) | 1.419", "2.34 | 6.20 | – | 2.627"]}, "host_crystal": {"primitive_cell_Å": ["0.0000 0.0000 -2.9061", "3.8027 -6.5865 0.0000", "-7.6055 0.0000 0.0000"], "supercell_matrix": [[0, 2, 1], [0, 1, -1], [-4, -1, 0]], "nearest_image_Å": 13.2, "means_over_directions_in_r²SCAN": {"optical_permittivity": 4.02, "static_permittivity": 7.75, "mean_longitudinal_optical_phonon_meV": 130}, "masses_of_one_band_and_valley_in_HSE06": {"electron": {"density_of_states": 0.71, "harmonic_mean": 0.47}, "hole": {"density_of_states": 1.0, "harmonic_mean": 0.96}}}, "notes_on_the_results": {"notes_with_values_in_HSE06_unless_they_name_another_method": ["P_Si–P_Si(+1) is never the lowest charge (a negative U), by at least 0.64 eV: +2 and 0 are equal at 2.89 eV from the valence band's edge.", "This P_Si–P_Si(0) lies 0.76 eV above the lowest that was found at that charge, and so is metastable. The level between the two charges' lowest states is at 2.25 eV from the valence band's edge."]}, "run_times": ["HSE06 relaxation and search for lower electronic states in our DFT code, 4 runs (168 atoms): 22 to 26 s each on one H100.", "HSE06 in our DFT code: both charges' relaxations, the points of both curves, and the searches for lower electronic states (168 atoms): 120 s on one H100.", "HSE06 relaxation of the perfect supercell, and band edges in the primitive cell, in our DFT code (168 atoms): 27 s on one H200.", "HSE06 electron–phonon couplings with the band edges in our DFT code (168 atoms): 100 s on one H100.", "DD-r²SCAN in our DFT code: both charges' relaxations, the points of both curves, and the searches for lower electronic states (168 atoms): 170 s on one H100.", "DD-r²SCAN relaxation of the perfect supercell, and band edges in the primitive cell, in our DFT code (168 atoms): 17 s on one H200.", "HISS in our DFT code: both charges' relaxations, the points of both curves, and the searches for lower electronic states (168 atoms): 173 s on one H100.", "HISS relaxation of the perfect supercell, and band edges in the primitive cell, in our DFT code (168 atoms): 37 s on one H200.", "r²SCAN in our DFT code: both charges' relaxations, the points of both curves, and the searches for lower electronic states (168 atoms): 614 s on 32 vCPUs (AMD EPYC 9755).", "r²SCAN relaxation of the perfect supercell, and band edges in the primitive cell, in our DFT code (168 atoms): 12 s on 32 vCPUs (AMD EPYC)."]}